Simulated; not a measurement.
{"material": "A free film of tetragonal (P4₂/nmc) Hf0.5Zr0.5O2 with (001) faces, 5 layers of cations thick, at its crystal's own lattice, bare", "series": ["A free film of tetragonal (P4₂/nmc) Hf0.5Zr0.5O2 with (001) faces, at its crystal's own lattice, bare. What changes is the thickness.", "A free film of a compound in the phase tetragonal (P4₂/nmc) with (001) faces, 5 layers of cations thick, at its crystal's own lattice, bare. What changes is the compound.", "A free film of Hf0.5Zr0.5O2 with faces that come from the fluorite cube's {100}, 5 layers of cations thick, at its crystal's own lattice, bare. What changes is the phase and its face."], "method": "Plane-wave PAW DFT in VASP 6.6.1, with static nuclei and a 600 eV cutoff, on a neutral periodic film of Zr5Hf5O20 with 14 Å of vacuum and a dipole correction. It was cut from the crystal's r²SCAN+rVV10 structure (indexed on a cell of 3.580, 3.580 and 5.181 Å at 90.0°, 90.0° and 90.0°), with a face of 5.063 × 5.063 Å at 90.0°. Hf and Zr fill alternate planes, which cross the film. Energies are on a 2×2 k-mesh that is shifted off Γ. Levels are on a 2×2 one with Γ, which can miss a band's edge, and so are HSE06's energies, as differences from r²SCAN+rVV10's. One-shot HSE06 is HSE06's energy and levels on r²SCAN+rVV10's orbitals, without self-consistency. There is no vibrational energy, substrate or electrode. The learned potential PET-MAD, with an electrostatic term of ours, relaxed 149 arrangements of a face on 1 cut between the layers of cations, with the inside held, and then 10 whole films. It also relaxed 4 starts made from the forms that like films take at another thickness or strain, in a smaller cell or in a like compound, or from its own with Hf and Zr exchanged. With steps from PET-MAD, r²SCAN+rVV10 relaxed 2 structures, and this is the lowest that keeps the phase. The others ended -0.21 eV from it. No larger cell was searched, and no other phase unless this film or a like one fell into it. Every atom was free, with no symmetry. The other functionals' values are single points on that structure and on its crystal's. By our own marks, a film keeps its phase if at most a twentieth of its middle layers' bonds break, as few are new, and as vectors they lie within 0.3 Å of the crystal's on average, and keep 40% of the differences between their lengths. A bond that moves by over 1.2 Å counts as broken.", "known_errors": ["r²SCAN+rVV10's bare surface energies, as means over Wulff shapes, against 17 measured on oxides, nearly all by calorimetry on powders: 28% off on average (our mark is 25%), and 7 are too large in size; the changes between them are 79% off (mark 50%), and 37 of 49 go the right way. This missed our marks. The measurements disagree too: monoclinic ZrO2 has 3.45 J/m² by its heat of solution (Radha et al., 2009), and 1.93 by that of adsorbing water (Drazin and Castro, 2015).", "r²SCAN+rVV10's shifts of the outer atoms, against 18 from diffraction on TiO2, Al2O3, MgO and ZnO: 64% off on average (our mark is 40%), and 12 are too large in size; 16 of 18 have the right sign. This missed our marks.", "The crystals' ionisation energies in HSE06, one-shot or self-consistent, against 9 from photoemission on oxides and GaN: 7% off on average (our mark is 10%), and 3 are too large in size; the changes between them are 71% off (mark 50%), and 24 of 27 go the right way. This missed our marks.", "A search with twice the effort, from another seed, found a lower form, by over 0.02 J/m², in 0 of 40 bare films that keep their phase. The largest gain was 0.00 J/m², or 0% of their mean surface energy.", "The records give the forms so found, but a film with no such start may have missed as much.", "In PBEsol, Quantum ESPRESSO's energies for each area differ from VASP's by 1.1% on average, in 82 of our bare films.", "On average over the 306 of our bare Hf0.5Zr0.5O2 films that had both, one-shot HSE06 differs from self-consistent HSE06 by 0.2% in the energy for each area, +0.05 eV (+0.6%) in the ionisation energy and +0.13 eV (+2.4%) in the gap."], "doubts": ["Some of these results are doubtful; see the notes after them."], "thickness_at_the_crystal's_density_nm": 1.3, "r²SCAN+rVV10_phase": "Of the 32 bonds that its middle has as cut, it has broken 0, and it has made 0 new. As vectors they lie 0.06 Å from the crystal's, and have 124% of the differences between their lengths. The coordination there is 6.0. So it keeps its phase. It is only metastable, as another film that was found lies 0.21 eV a cell (21 meV per cation) lower in r²SCAN+rVV10, at the same lattice. Of the 32 bonds that that one's middle has as cut, it has broken 4, and it has made 0 new. As vectors they lie 0.48 Å from the crystal's, and have 157% of the differences between their lengths. The coordination there is 6.4. So it has left its phase, as it was cut. Of the compound's crystals that we calculated, each turned and strained to fit, the nearest to its middle is monoclinic (P2₁/c), with the atoms a root-mean-square 0.23 Å off, and the next is non-polar orthorhombic (Pbcn), at 0.30 Å. That is no close fit.", "energies": {"about": "The film's energy over that of its crystal, for the area of its two faces, so it's their mean.", "surface_energy_J_per_m2": {"r²SCAN+rVV10": 1.693, "r²SCAN": 1.419, "PBEsol": 1.387, "LDA": 1.695, "one-shot HSE06": 1.291, "HSE06": 1.292, "spread_as_percent_of_the_main_value": 24}, "the_compound's_usual_phase": "monoclinic (P2₁/c)", "the_film's_energy_over_that_phase's_crystal_meV_per_cation": {"r²SCAN+rVV10": 636.4, "r²SCAN": 567.9, "PBEsol": 550.4, "LDA": 626.8, "one-shot HSE06": 538.5, "HSE06": 537.6}, "its_own_crystal's_part_of_that_meV_per_cation": {"r²SCAN+rVV10": 94.5, "r²SCAN": 113.7, "PBEsol": 106.7, "LDA": 84.5, "one-shot HSE06": 125.5, "HSE06": 124.3}}, "r²SCAN+rVV10_stress": {"about": "The film's stress beyond its crystal's, as the mean of its two faces. It's positive where a face would shrink, and x is along the cell's first axis.", "surface_stress_N_per_m": {"xx": 2.04, "yy": 2.13, "xy": 0.02}}, "levels_eV": {"the_top's_vacuum_over_the_bottom's": {"r²SCAN+rVV10": 0.01, "r²SCAN": 0.01, "PBEsol": 0.01, "LDA": 0.01, "HSE06": 0.01}, "about_the_edges": "Against the vacuum beside each face. The film's own edges are its last filled and first empty levels, wherever in the film they lie. The crystal's edges are those of the bulk, placed by the mean potential at the middle layers' cations, so they leave out surface states and confinement.", "the_film's_own_edges": {"r²SCAN+rVV10": {"top": {"ionisation_energy": 7.62, "electron_affinity": 3.55}, "bottom": {"ionisation_energy": 7.61, "electron_affinity": 3.54}, "gap": 4.07}, "one-shot HSE06": {"top": {"ionisation_energy": 8.4, "electron_affinity": 3.08}, "bottom": {"ionisation_energy": 8.39, "electron_affinity": 3.07}, "gap": 5.31}, "HSE06": {"top": {"ionisation_energy": 8.35, "electron_affinity": 3.16}, "bottom": {"ionisation_energy": 8.34, "electron_affinity": 3.15}, "gap": 5.19}}, "the_crystal's_edges": {"r²SCAN+rVV10": {"top": {"ionisation_energy": 8.19, "electron_affinity": 3.39}, "bottom": {"ionisation_energy": 8.18, "electron_affinity": 3.38}, "gap": 4.81}, "one-shot HSE06": {"top": {"ionisation_energy": 8.91, "electron_affinity": 2.87}, "bottom": {"ionisation_energy": 8.9, "electron_affinity": 2.86}, "gap": 6.03}, "HSE06": {"top": {"ionisation_energy": 8.92, "electron_affinity": 2.98}, "bottom": {"ionisation_energy": 8.91, "electron_affinity": 2.97}, "gap": 5.94}}}, "r²SCAN+rVV10_structure": {"about": "Coordinations are Hoppe's effective ones, with their weighted bond lengths. An anion's charge is Bader's, with its hydrogens'. A face's anions are those down to 1.2 Å under its outer layer of cations.", "space_group_within_0.05_A": "P2", "its_cut_leaves_two_like_faces": true, "the_crystal": {"coordination": 6.7, "bond_A": 2.15, "bader_charge_e": 2.68, "anions": ["8 O on 4 cations at 2.22 Å, -1.34 e"]}, "layers_of_cations_from_the_top": {"coordination": [4.7, 5.7, 6.0, 5.7, 4.7], "bond_A": [2.048, 2.107, 2.122, 2.107, 2.048], "bader_charge_e": [2.59, 2.66, 2.67, 2.66, 2.6]}, "spacings_between_them_A": [2.638, 2.619, 2.619, 2.639], "their_changes_from_the_crystal's_percent": [1.9, 1.1, 1.1, 1.9], "each_face's_anions_and_any_foreign_ones_inside": {"top": ["2 O on 2 cations at 2.02 Å, -1.26 e", "2 O on 4 cations at 2.25 Å, -1.33 e"], "bottom": ["2 O on 2 cations at 2.02 Å, -1.27 e", "2 O on 4 cations at 2.25 Å, -1.33 e"]}, "cell_A": [[5.063, 0.0, 0.0], [0.0, 5.063, 0.0], [0.0, 0.0, 26.4]], "fractional_positions": {"O": "0.2334 0.7418 0.7347; 0.7419 0.2506 0.7347; 0.7323 0.7500 0.6640; 0.2428 0.2422 0.6638; 0.2266 0.7386 0.6358; 0.7501 0.2551 0.6357; 0.7400 0.7508 0.5618; 0.2436 0.2450 0.5617; 0.2390 0.7472 0.5377; 0.7452 0.2488 0.5377; 0.7451 0.7492 0.4623; 0.2386 0.2507 0.4623; 0.2436 0.7530 0.4383; 0.7398 0.2472 0.4382; 0.7515 0.7424 0.3643; 0.2278 0.2589 0.3642; 0.2445 0.7548 0.3362; 0.7338 0.2472 0.3361; 0.7434 0.7466 0.2653; 0.2349 0.2552 0.2653", "Zr": "0.4875 0.9961 0.7012; 0.4905 0.4994 0.5996; 0.4908 0.9991 0.5000; 0.4909 0.4991 0.4004; 0.4891 0.0011 0.2988", "Hf": "0.9877 0.4961 0.6971; 0.9909 0.9995 0.5988; 0.9908 0.4991 0.5000; 0.9911 0.9991 0.4012; 0.9892 0.5010 0.3029"}}, "notes_on_the_results": {"doubts": ["No barrier towards the lower film was calculated, so this one may only rest on a shoulder on the way there."]}, "run_times": ["a crystal's r²SCAN+rVV10 relaxation in VASP, with steps from PET-MAD, 6 runs (12 to 24 atoms): 246 to 776 s each on 16 vCPUs (AMD EPYC, Intel Xeon).", "a search of the faces with the learned potential PET-MAD, 2 runs (30 atoms): 137 to 360 s each on 16 vCPUs (AMD EPYC, Intel Xeon).", "a film's r²SCAN+rVV10 relaxation in VASP, with steps from PET-MAD, 2 runs (30 atoms): 343 to 497 s each on 16 vCPUs (AMD EPYC).", "relaxations with the learned potential PET-MAD (30 atoms): 37 s on 8 vCPUs (AMD EPYC).", "a film's single points in VASP, in r²SCAN+rVV10, r²SCAN, PBEsol and the LDA, with Bader's charges by critic2 (30 atoms): 332 s on 16 vCPUs (Intel Xeon).", "a film's one-shot HSE06 single point in VASP, after one in r²SCAN+rVV10 (30 atoms): 193 s on 16 vCPUs (AMD EPYC).", "a film's HSE06 single point in VASP, after one in r²SCAN+rVV10 (30 atoms): 1,331 s on 16 vCPUs (Intel Xeon).", "a crystal's single points in VASP, in r²SCAN+rVV10, r²SCAN, PBEsol and the LDA, with Bader's charges by critic2 (12 atoms): 248 s on 8 vCPUs (AMD EPYC).", "a crystal's one-shot HSE06 single point in VASP, after one in r²SCAN+rVV10, 3 runs (12 atoms): 81 to 210 s each on 8 vCPUs (AMD EPYC, Intel Xeon).", "a crystal's HSE06 single point in VASP, after one in r²SCAN+rVV10 (12 atoms): 675 s on 16 vCPUs (Intel Xeon).", "a crystal's single points in VASP, in r²SCAN+rVV10, r²SCAN, PBEsol and the LDA, with Bader's charges by critic2, 2 runs (12 atoms): 173 to 322 s each on 16 vCPUs (AMD EPYC).", "a crystal's HSE06 single point in VASP, after one in r²SCAN+rVV10, 2 runs (12 atoms): 929 to 1,225 s each on 32 vCPUs (AMD EPYC)."]}